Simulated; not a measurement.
{"formula": "Ti3RuS6", "space_group": "R-3", "property": "band gap", "method": {"name": "HSE06, without phonons or spin–orbit coupling", "program": "dft", "known_error": "In our tests HSE06 closed several narrow gaps, of up to 0.3 eV, and an optical one of 0.75 eV. A zero can also be false where the real crystal has a lower symmetry."}, "notes": ["The calculation keeps the crystal's symmetry, so it could miss a gap that needs orbitals or charges to order, or atoms to pair."], "values": {"band_gap_eV": 0.0}, "structure": {"cell": {"a": 5.887, "c": 17.064}, "sites": [["Ti", "3a", 0, 0, 0], ["Ti", "6c", 0, 0, 0.3296], ["Ru", "3b", 0, 0, 0.5], ["S", "18f", 0.0024, 0.3388, 0.2485]], "relaxed_in": "r²SCAN", "starting_structure": "a calculated one from the Alexandria database"}, "ground_state": {"method": "r²SCAN", "program": "dft", "energy_above_hull_meV_per_atom": 0, "band_gap_eV": 0.0, "magnetic_order": "none"}, "run_times": {"this_property": ["HSE06 single point with band energies (10 atoms, 98 k-points, bands at 6 k-points): 98 s on 16 vCPUs (AMD EPYC).", "HSE06 single point (10 atoms, 98 k-points): 48 s on 16 vCPUs (AMD EPYC).", "Together these used 39 vCPU-minutes."]}}